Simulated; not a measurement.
{"formula": "Cu11Ga9", "space_group": "P2/m", "property": "relaxed structure and formation energy", "method": {"name": "r²SCAN", "program": "dft", "known_error": "On alloys and other crystals with few anions or none in our tests, it missed measured formation enthalpies by 0.05 eV per atom and volumes by 1.5% on average. Its competing phases and elements may have used any of our builds. Put on one zero, their energies agreed within 0.13 meV per atom in nine of ten, but about one magnetic run in fifty ended in another state."}, "notes": ["A learned potential took the relaxation's first steps, and DFT finished it. No distortion of lower symmetry was looked for, except any that an order of spins or orbitals brings, so the crystal may be unstable against one.", "The hull is built from a list of measured and predicted phases of these elements, in the same method. Most of those were relaxed by a learned potential and then loosely by DFT, which in a few left the potential's cell as it was.", "In our tests the cohesive energies of 22 transition metals missed by 0.4 eV per atom on average, and a compound carries its elements' errors in proportion.", "The states at the Fermi level are averaged over about 0.1 eV.", "A label such as Cu1 counts that element's sites, in the structure's order.", "The formation energy is relative to fcc Cu and α-Ga."], "caution": "Some of these results are doubtful; see the notes after them.", "structure": {"cell": {"a": 6.878, "b": 4.043, "c": 9.837, "beta": 90.45}, "sites": [["Cu", "1a", 0, 0, 0], ["Cu", "1c", 0, 0, 0.5], ["Cu", "1e", 0.5, 0.5, 0], ["Cu", "2m", 0.024, 0, 0.7552], ["Cu", "2m", 0.3404, 0, 0.6082], ["Cu", "2n", 0.1611, 0.5, 0.8889], ["Cu", "2n", 0.4848, 0.5, 0.7461], ["Ga", "1h", 0.5, 0.5, 0.5], ["Ga", "2m", 0.3034, 0, 0.3375], ["Ga", "2m", 0.3651, 0, 0.8846], ["Ga", "2n", 0.1225, 0.5, 0.6195], ["Ga", "2n", 0.1888, 0.5, 0.1482]], "relaxed_in": "r²SCAN", "before_relaxation": {"source": "a guess, made by putting other elements into another crystal's structure, and relaxing or resizing it with learned potentials", "space_group": "P2/m", "cell": {"a": 6.83, "b": 4.068, "c": 9.829, "beta": 90.65}, "sites": [["Cu", "1a", 0, 0, 0], ["Cu", "1c", 0, 0, 0.5], ["Cu", "1e", 0.5, 0.5, 0], ["Cu", "2m", 0.0296, 0, 0.7549], ["Cu", "2m", 0.3453, 0, 0.6068], ["Cu", "2n", 0.1595, 0.5, 0.8907], ["Cu", "2n", 0.4794, 0.5, 0.7451], ["Ga", "1h", 0.5, 0.5, 0.5], ["Ga", "2m", 0.3006, 0, 0.3359], ["Ga", "2m", 0.3663, 0, 0.8856], ["Ga", "2n", 0.1196, 0.5, 0.6205], ["Ga", "2n", 0.19, 0.5, 0.1494]]}}, "values": {"formation_energy_eV_per_atom": -0.115, "energy_above_hull_meV_per_atom": 4, "cohesive_energy_eV_per_atom": 3.53, "band_gap_eV": 0.0, "states_at_fermi_level_per_eV_per_atom": 0.21, "unenhanced_sommerfeld_coefficient_mJ_per_K2_per_mol_of_atoms": 0.49, "density_g_per_cm3": 8.05, "volume_Å3_per_atom": 13.68, "magnetic_order": "none", "dimensions_of_bonding": 3, "is_polar": false, "nearest_neighbours_Å": {"Cu–Cu": 2.41, "Cu–Ga": 2.42}, "neighbours": {"Cu1": "6 Cu (2 at 2.41 and 4 at 2.56 Å) and 6 Ga (2 at 2.76 and 4 at 2.81 Å)", "Cu2 and Cu3": "6 Ga at 2.48 to 2.64 Å and 4 Cu at 2.50 to 2.57 Å", "Cu4": "5 Cu at 2.41 to 2.62 Å and 6 Ga at 2.42 to 2.67 Å", "Cu5 and Cu7": "7 Ga at 2.42 to 2.78 Å and 4 Cu at 2.50 to 2.64 Å", "Cu6": "5 Ga at 2.43 to 2.66 Å and 6 Cu at 2.56 to 2.64 Å", "Ga1": "6 Cu (2 at 2.42 and 4 at 2.54 Å) and 6 Ga (2 at 2.86 and 4 at 2.90 Å)", "Ga2": "6 Cu at 2.42 to 2.67 Å and 5 Ga (2 at 2.86, 2 at 2.90 and 1 at 3.17 Å)", "Ga3": "9 Cu at 2.46 to 2.76 Å and 2 Ga at 2.92 and 3.17 Å", "Ga4": "8 Cu at 2.48 to 2.78 Å and 3 Ga (1 at 2.86, 1 at 2.88 and 1 at 3.14 Å)", "Ga5": "8 Cu at 2.43 to 2.81 Å and 3 Ga (2 at 2.86 and 1 at 3.14 Å)"}, "lowest_mixture_of_other_formulas": [{"formula": "Cu10Ga7", "space_group": "C2/m", "share_of_atoms": 0.567, "formation_energy_eV_per_atom": -0.121, "structure_is_by_analogy": true}, {"formula": "CuGa", "space_group": "C2/m", "share_of_atoms": 0.433, "formation_energy_eV_per_atom": -0.116, "structure_is_from": "our own calculations"}], "energy_above_that_mixture_meV_per_atom": 4}, "notes_on_the_results": {"notes": ["Another structure of this formula, one built by analogy with a form of Cu₁₁In₉, in space group C2/m, lies 2 meV per atom above the crystal, which counts as a tie, and has nearly the same volume.", "The relaxed crystal is itself among the listed phases, one built by analogy with a form of Cu₁₁In₉.", "No lower state came from starting with parallel spins."]}, "run_times": {"relaxation_and_ground_state": ["The learned potential PET-MAD, first guess at the structure, which DFT may not use (20 atoms): 11 s on 4 vCPUs (Intel Xeon).", "r²SCAN single point (20 atoms, 36 k-points, spin-polarised): 53 s on 4 vCPUs (Intel Xeon).", "r²SCAN single point, 4 runs (20 atoms): from 10 s (120 k-points, light settings) to 19 s (336 k-points) on 16 vCPUs, summing to 58 s.", "r²SCAN relaxation, 2 runs (20 atoms): 25 s (336 k-points, 4 steps) and 53 s (144 k-points, 5 steps) on 16 vCPUs.", "r²SCAN single point with band energies (20 atoms, 168 k-points, bands at 252 k-points): 40 s on 16 vCPUs (Intel Xeon).", "Together these used 51 vCPU-minutes."]}}